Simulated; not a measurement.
{"formula": "Cs2Se", "space_group": "Pnma", "property": "electric field gradients and quadrupole couplings", "method": {"name": "r²SCAN+rVV10", "program": "dft", "known_error": "In our tests on 74 crystals, 83 quadrupole couplings of various elements lay typically 10% from the measured ones, and within 25% four times in five, though small ones can be far off."}, "notes": ["The gradients are for atoms at rest. Vzz is the tensor's principal value of largest size. A coupling is the size of eQVzz/h, for the isotope's tabulated quadrupole moment Q (Stone, IAEA, INDC(NDS)-0833, 2021). A site's number counts its element's sites in the structure's order.", "The remaining notes are on the crystal's structure and ground state.", "The gap in r²SCAN+rVV10 is typically 20 to 30% too narrow, by our tests."], "structure": {"cell": {"a": 8.61, "b": 5.528, "c": 10.777}, "sites": [["Cs", "4c", 0.0292, 0.25, 0.1806], ["Cs", "4c", 0.1535, 0.25, 0.5729], ["Se", "4c", 0.2411, 0.25, 0.8893]], "relaxed_in": "r²SCAN+rVV10", "starting_structure": "a calculated one from the Materials Project"}, "values": {"sites": {"Cs1": {"Vzz_1e21_V_per_m2": 5.32, "asymmetry": 0.78, "Vzz_axis": "towards a neighbouring Se", "isotope": "133Cs", "quadrupole_coupling_size_MHz": 0.441, "highest_NQR_line_MHz": 0.088}, "Cs2": {"Vzz_1e21_V_per_m2": -6.57, "asymmetry": 0.25, "Vzz_axis": "at 32° to its shortest bond (to Se)", "isotope": "133Cs", "quadrupole_coupling_size_MHz": 0.545, "highest_NQR_line_MHz": 0.116}, "Se": {"Vzz_1e21_V_per_m2": 1.65, "asymmetry": 0.59}}}, "ground_state": {"method": "r²SCAN+rVV10", "program": "dft", "energy_above_hull_meV_per_atom": 0, "magnetic_order": "none"}, "run_times": {"this_property": ["r²SCAN+rVV10 single point with electric field gradients (12 atoms, 90 k-points): 27 s on 4 vCPUs (AMD EPYC)."]}}